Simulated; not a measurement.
{"formula": "BaAl(BO3)F2", "space_group": "P6_3/m", "property": "electric field gradients and quadrupole couplings", "method": {"name": "r²SCAN", "program": "dft", "known_error": "In our tests on 74 crystals, 83 quadrupole couplings of various elements lay typically 10% from the measured ones, and within 25% four times in five, though small ones can be far off."}, "notes": ["The gradients are for atoms at rest. Vzz is the tensor's principal value of largest size. A coupling is the size of eQVzz/h, for the isotope's tabulated quadrupole moment Q (Stone, IAEA, INDC(NDS)-0833, 2021).", "The remaining notes are on the crystal's structure and ground state.", "The gap in r²SCAN is typically 20 to 30% too narrow, by our tests."], "values": {"sites": {"Ba": {"Vzz_1e21_V_per_m2": -2.51, "asymmetry": 0.0, "isotope": "137Ba", "quadrupole_coupling_size_MHz": 14.3, "highest_NQR_line_MHz": 7.17}, "Al": {"Vzz_1e21_V_per_m2": 1.55, "asymmetry": 0.0, "Vzz_axis": "along c (towards a neighbouring F)", "isotope": "27Al", "quadrupole_coupling_size_MHz": 5.5, "highest_NQR_line_MHz": 1.65}, "B": {"Vzz_1e21_V_per_m2": 2.56, "asymmetry": 0.0, "isotope": "11B", "quadrupole_coupling_size_MHz": 2.51, "highest_NQR_line_MHz": 1.26}, "O": {"Vzz_1e21_V_per_m2": 6.52, "asymmetry": 0.29, "isotope": "17O", "quadrupole_coupling_size_MHz": 4.04, "highest_NQR_line_MHz": 1.19}, "F": {"Vzz_1e21_V_per_m2": 4.64, "asymmetry": 0.0}}}, "structure": {"cell": {"a": 4.887, "c": 9.372}, "sites": [["Ba", "2b", 0, 0, 0], ["Al", "2c", "1/3", "2/3", 0.25], ["B", "2d", "2/3", "1/3", 0.25], ["O", "6h", 0.3829, 0.0555, 0.25], ["F", "4f", "1/3", "2/3", 0.0538]], "relaxed_in": "r²SCAN", "starting_structure": "a calculated one from the Materials Project"}, "ground_state": {"method": "r²SCAN", "program": "dft", "energy_above_hull_meV_per_atom": 0, "magnetic_order": "none"}, "notes_on_the_results": {"notes": ["By Löwdin's projections, Al's p orbital along the axis of Vzz holds 0.38 electrons, and the two across it 0.39 each on average. These counts move charge from anions to cations, so they compare only between sites with like neighbours, and to about 0.03 electron. In our tests an imbalance of under 0.2 electron followed the gradient poorly."]}, "run_times": {"this_property": ["r²SCAN single point with electric field gradients (16 atoms, 256 k-points): 10 s on 4 vCPUs (AMD EPYC).", "r²SCAN single point (16 atoms, 256 k-points): 13 s on 4 vCPUs (AMD EPYC).", "Together these used 92 vCPU-seconds."]}}